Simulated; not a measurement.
{"formula": "WMoS4", "space_group": "P-6m2", "property": "piezoelectric response", "method": {"name": "r²SCAN+rVV10, from the Berry phases and stresses of strained cells, the Born charges and the vibrations at Γ, at 0 K, with the response to a field in r²SCAN", "program": "our DFT code", "known_error": "In our tests of r²SCAN on three crystals like wurtzite, d₃₃ was 2 to 20% from the measured one, and a soft crystal's coefficients, or those whose electrons' and atoms' parts largely cancel, can be much further off."}, "notes": ["The coefficients are the independent ones of one domain, in Voigt's notation, with x along a and y in the plane of a and b. e is for a held strain, and d for a free crystal.", "The values leave out spin–orbit coupling."], "caution": "Some of these results are doubtful; see the notes after them.", "structure": {"cell": {"a": 3.171, "c": 12.464}, "sites": [["W", "1a", 0, 0, 0], ["Mo", "1d", "1/3", "2/3", 0.5], ["S", "2g", 0, 0, 0.3751], ["S", "2h", "1/3", "2/3", 0.1253]], "relaxed_in": "r²SCAN+rVV10", "starting_structure": "a calculated one from the Alexandria database"}, "values": {"largest_longitudinal_e_C_per_m2": 0.09, "largest_longitudinal_d_pC_per_N": 0.5, "largest_shear_d_pC_per_N": 1.0, "size_of_hydrostatic_d_pC_per_N": 0.0, "largest_longitudinal_g_mV_m_per_N": 3.8, "largest_thickness_coupling_k2_percent": 0.0, "largest_shear_thickness_coupling_k2_percent": 0.1, "largest_clamped_film_e31f_C_per_m2": 0.11, "largest_harvesting_figure_GPa": 0.1, "e_C_per_m2": {"e22": 0.09}, "d_pC_per_N": {"d22": 0.5}, "elastic_constants_GPa": {"C11": 245, "C12": 60.2, "C13": 10.4, "C33": 48.6, "C44": 15.5}}, "ground_state": {"method": "r²SCAN+rVV10", "program": "our DFT code", "energy_above_hull_meV_per_atom": 0, "magnetic_order": "none"}, "repeats": [{"of": "piezoelectricity", "report": ["VASP relaxed the crystal again, and strained it with its atoms held, for the stress, the forces and the Berry phase in r²SCAN+rVV10. Its vibrations at Γ and Born charges then give the atoms' shifts and what they add. The electronic permittivity, on which k² and g rest in part, is our DFT code's.", "Piezoelectric stress coefficient, with x along a and y in the plane of a and b: e₂₂ = 0.09 C/m². Strain coefficient, for a free crystal: d₂₂ = 0.5 pC/N.", "Elastic constants, with the atoms free and no field: C₁₁ = 245, C₁₂ = 60.6, C₁₃ = 10.5, C₃₃ = 50.2 and C₄₄ = 16.0 GPa.", "The longitudinal e is largest in size along the lattice's [1 −1 0], at +0.09 C/m². Of that, +0.07 comes from the electrons with the atoms held, and +0.02 from the atoms' shifts.", "A plate's most nearly longitudinal thickness vibration has a coupling k² of under 0.1%, however the plate is cut. A shear thickness vibration's k² is up to 0.1%, with the normal along a. Its motion is along (x, y, z) = (0.00, 1.00, 0.00), with an e of 0.09 C/m² in size and a stiffness at zero field of 92.2 GPa. The static permittivity along that normal is 14.1.", "In a film that its substrate holds in the plane, the transverse coefficient e₃₁,f, which is the charge on its faces for a stretch in the plane, is up to 0.11 C/m² in size, with the film's normal along the lattice's [1 −1 0]. With that normal, e₃₁,f is −0.11 C/m² for a stretch along (x, y, z) = (0.50, 0.87, 0.00), against 0.00 for one across that. Of the −0.11, −0.09 comes from the electrons with the atoms held, and −0.02 from the atoms' shifts. The harvesting figure e₃₁,f²/ε is up to 0.1 GPa, with the normal along the lattice's [1 −1 0], where the film's relative permittivity is 14.1.", "In size, the largest longitudinal d is 0.5 pC/N, along the lattice's [1 −1 0]. The largest voltage coefficient g of a plate with electrodes on its faces, which is d over the free crystal's permittivity, both along its normal, is 3.8 mV m/N, along the lattice's [1 −1 0]. The largest shear coefficient of any cut is 0.9 pC/N in size, with the field along a, and the shear in a plane that contains the field. The crystal isn't polar, so an equal pressure on all sides gives no polarisation.", "No total e here reaches 0.1 C/m², and two programs' values can differ by 0.02 C/m², so e and the figures that follow from it are rough.", "The repeat took the electronic permittivity from our DFT code, so it doesn't test that."], "run_times": {"this_calculation": ["The learned potential PET-OMat, finite-difference Hessian to precondition DFT's relaxation, 2 runs (6 atoms): 9 s each on 4 vCPUs (Intel Xeon).", "Our DFT code, r²SCAN+rVV10 finite-difference Γ-point phonons with their ground state (6 atoms, 243 k-points): 23 s on 16 vCPUs (AMD EPYC).", "Our DFT code, r²SCAN DFPT permittivity and Born charges with their ground state (6 atoms, 243 k-points, 243-point k-mesh for the density and further k-points of its own for the field's response): 20 s on 4 vCPUs (AMD EPYC)."]}}], "notes_on_the_results": {"notes": ["The longitudinal e is largest in size along the lattice's [1 −1 0], at +0.09 C/m². Of that, +0.07 comes from the electrons with the atoms held, and +0.02 from the atoms' shifts.", "A plate's most nearly longitudinal thickness vibration has a coupling k² of under 0.1%, however the plate is cut. A shear thickness vibration's k² is up to 0.1%, with the normal along a. Its motion is along (x, y, z) = (0.00, 1.00, 0.00), with an e of 0.09 C/m² in size and a stiffness at zero field of 92.2 GPa. The static permittivity along that normal is 14.1.", "In a film that its substrate holds in the plane, the transverse coefficient e₃₁,f, which is the charge on its faces for a stretch in the plane, is up to 0.11 C/m² in size, with the film's normal along the lattice's [1 −1 0]. With that normal, e₃₁,f is −0.11 C/m² for a stretch along (x, y, z) = (0.50, 0.87, 0.00), against 0.00 for one across that. Of the −0.11, −0.08 comes from the electrons with the atoms held, and −0.03 from the atoms' shifts. The harvesting figure e₃₁,f²/ε is up to 0.1 GPa, with the normal along the lattice's [1 −1 0], where the film's relative permittivity is 14.1.", "In size, the largest longitudinal d is 0.5 pC/N, along the lattice's [1 −1 0]. The largest voltage coefficient g of a plate with electrodes on its faces, which is d over the free crystal's permittivity, both along its normal, is 3.8 mV m/N, along the lattice's [1 −1 0]. The largest shear coefficient of any cut is 1.0 pC/N in size, with the field along a, and the shear in a plane that contains the field. The crystal isn't polar, so an equal pressure on all sides gives no polarisation.", "No total e here reaches 0.1 C/m², and two programs' values can differ by 0.02 C/m², so e and the figures that follow from it are rough.", "The remaining notes are on the crystal's structure and ground state.", "The crystal's relaxation began in space group P3m1 with 6 atoms in the primitive cell, and ended within 0.03 Å of the higher symmetry of space group P-6m2.", "At its size, the gap in r²SCAN+rVV10 is typically 20 to 40% too narrow, by our tests, and can be under half the real one."]}, "run_times": {"this_property": ["Our DFT code, r²SCAN+rVV10 finite-difference Γ-point phonons with their ground state (6 atoms, 225 k-points): 67 s on 16 vCPUs (AMD EPYC).", "Our DFT code, r²SCAN DFPT permittivity and Born charges with their ground state (6 atoms, 225 k-points, 4,704-point non-uniform k-mesh for the field's response in a reduced basis): 8.3 min on 16 vCPUs (AMD EPYC).", "Our DFT code, r²SCAN+rVV10 single point with Berry-phase polarisation, 5 runs (6 atoms, 363 k-points): 21 to 49 s each on 4 vCPUs (AMD EPYC), summing to 3.2 min.", "Together these used 2.7 vCPU-hours."]}}